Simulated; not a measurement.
{"series": "Added Cl atoms in amorphous In–Ga–Zn oxide (In:Ga:Zn = 2:2:1)", "what_changes": "the site", "about": "These values are gathered from the members' own records, and the series may have further members that aren't given here. A pair of members is compared in the methods that have both. The methods disagree on it if two put it in opposite orders, each by more than any stated margin, and it's otherwise too close to tell if one is within that margin. Signs are counted likewise. A percentage is null where the mean size is within the margin. Agreement between methods doesn't show that they're right.", "quantities": [{"quantity": "the formation energy at charge −1, in eV", "methods_and_checks": ["Plane-wave PAW DFT in our DFT code, in periodic amorphous cells of about 72 metal atoms that a learned potential quenched and r²SCAN relaxed. r²SCAN found the structures, and the hybrids are single points there. DD-PBE0 has 1/ε∞ of exact exchange, and HISS is a double range-separated hybrid. Each site is an O that was chosen at random, apart from its cell's others. \"HSE06, relaxed\" is no single point, but has each structure converged again in HSE06. At each charge DFT relaxed starting structures about the site. Where a first round of those gave a form of the wanted sort, with an even number of electrons, a learned potential proposed more. The lowest form of that sort was taken, which needn't be the lowest in the cell. Where hops were searched, it then settled, step by step, into any lower minimum that it reaches with its charge kept, either over less than 0.2 eV or, if that minimum is no hop away, by a way no higher than its lowest hop. The film wasn't annealed about it. Only the ion Cl⁻ was searched, between the film's atoms or in the place of an O that it pushes out. The first starts lay within about 3.5 Å of the chosen O, and were followed wherever they relaxed to. A formation energy has the Fermi level at the same method's conduction edge, counts Cl from ½Cl₂ at rest, and has Kumagai and Oba's correction for a charge's images. A site that has no such form, as one that traps nothing, has no value. At 30 sites of ten such defects in three compositions, r²SCAN's search was repeated with up to twice the starts and other random shakes. Of their 55 forms, 51 kept their energy within 0.05 eV. The other four differed by 0.3 to 0.5 eV (20 to 35% of r²SCAN's mean gap), two each way, so a search can miss a lower form. In cells four times as large, relaxed again in r²SCAN at the lower cutoff and with no new search, 55 formation energies moved by 0.13 eV, and 39 levels by 0.12 (root mean squares; both about 9% of that gap). Those of charged added O, of two holes and of two trapped electrons moved by up to 0.5. At the same structures, 16 r²SCAN levels differed in VASP by 0.04 eV, and 47 formation energies by 0.08 (root mean squares; 3 and 6% of that gap). No energy or level of this defect in an amorphous film was compared with a measurement, so those and their trends with composition are unchecked. In crystals, the enthalpies of making ZnCl₂, GaCl₃ and InCl₃ from their metals' oxides and Cl₂, with O₂ given off, were compared with measured ones, at 298 K and with r²SCAN's harmonic modes. HSE06's were 0.06 eV off for each Cl (a root mean square; 25% of these small enthalpies), within our bar of 0.2 eV, r²SCAN's 28%, DD-PBE0's 24% and HISS's 9%. HSE06's changes between metals were off by 12% of the measured changes, within our bar of 50%. None has dispersion, which would lower these open crystals, so errors may cancel there. HSE06's gap of amorphous InGaZnO₄ is 21% under measured ones, and DD-PBE0's and HISS's are 8 to 9% over."], "members": [{"member": "cell 1, site 134", "note": "Its own metals are In3.", "r²SCAN": -0.63, "HSE06": -0.48, "DD-PBE0": -0.93, "HISS": -0.99, "HSE06, relaxed": -0.52}, {"member": "cell 2, site 108", "note": "Its own metals are In3Ga.", "r²SCAN": -1.43, "HSE06": -1.34, "DD-PBE0": -1.82, "HISS": -2.02}, {"member": "cell 3, site 73", "note": "Its own metals are In3Zn.", "r²SCAN": 0.29, "HSE06": 0.36, "DD-PBE0": -0.12, "HISS": -0.23, "HSE06, relaxed": 0.32}, {"member": "cell 4, site 126", "note": "Its own metals are In. A form of it settled lower while its hops were searched.", "r²SCAN": -1.59, "HSE06": -1.44, "DD-PBE0": -1.87, "HISS": -1.87, "HSE06, relaxed": -1.48}, {"member": "cell 5, site 118", "note": "Its own metals are In2Ga. Its defect led to a lower form of the cell.", "r²SCAN": -0.99, "HSE06": -0.84, "DD-PBE0": -1.29, "HISS": -1.37, "HSE06, relaxed": -0.88}, {"member": "cell 6, site 84", "note": "Its own metals are In4.", "r²SCAN": -0.82, "HSE06": -0.82, "DD-PBE0": -1.36, "HISS": -1.7, "HSE06, relaxed": -0.88}, {"member": "cell 7, site 144", "note": "Its own metals are InZn.", "r²SCAN": -0.57, "HSE06": -0.43, "DD-PBE0": -0.9, "HISS": -1.01, "HSE06, relaxed": -0.46}, {"member": "cell 8, site 84", "note": "Its own metals are In2Ga.", "r²SCAN": -0.46, "HSE06": -0.33, "DD-PBE0": -0.79, "HISS": -0.87, "HSE06, relaxed": -0.36}], "agreement": {"margin": 0.05, "all methods": {"on_each_member's_sign": {"agree": 7, "disagree": 1}, "on_each_pair's_order": {"agree": 25, "disagree": 2, "too_close_to_tell": 1}}, "HSE06 against r²SCAN": {"on_each_member's_sign": {"agree": 8, "disagree": 0}, "on_each_pair's_order": {"agree": 26, "disagree": 0, "too_close_to_tell": 2}, "mean_difference": 0.11, "mean_absolute_difference_as_percent_of_the_mean_size": 13.0, "mean_absolute_difference_in_changes_between_members_as_percent_of_their_mean_size": 8.4}, "DD-PBE0 against r²SCAN": {"on_each_member's_sign": {"agree": 7, "disagree": 1}, "on_each_pair's_order": {"agree": 25, "disagree": 1, "too_close_to_tell": 2}, "mean_difference": -0.36, "mean_absolute_difference_as_percent_of_the_mean_size": 42.5, "mean_absolute_difference_in_changes_between_members_as_percent_of_their_mean_size": 13.6}, "HISS against r²SCAN": {"on_each_member's_sign": {"agree": 7, "disagree": 1}, "on_each_pair's_order": {"agree": 25, "disagree": 2, "too_close_to_tell": 1}, "mean_difference": -0.483, "mean_absolute_difference_as_percent_of_the_mean_size": 56.9, "mean_absolute_difference_in_changes_between_members_as_percent_of_their_mean_size": 29.8}, "HSE06, relaxed against r²SCAN": {"on_each_member's_sign": {"agree": 7, "disagree": 0}, "on_each_pair's_order": {"agree": 20, "disagree": 0, "too_close_to_tell": 1}, "mean_difference": 0.0729, "mean_absolute_difference_as_percent_of_the_mean_size": 11.8, "mean_absolute_difference_in_changes_between_members_as_percent_of_their_mean_size": 9.8}}}, {"quantity": "the barrier of the lowest hop found at charge −1 (Cl moves to another place), in eV", "methods_and_checks": ["Plane-wave PAW DFT in our DFT code, in periodic amorphous cells of about 72 metal atoms that a learned potential quenched and r²SCAN relaxed. r²SCAN found the structures, and the hybrids are single points there. DD-PBE0 has 1/ε∞ of exact exchange, and HISS is a double range-separated hybrid. Each site is an O that was chosen at random, apart from its cell's others. \"HSE06, relaxed\" is no single point, but has each structure converged again in HSE06. At each charge DFT relaxed starting structures about the site. Where a first round of those gave a form of the wanted sort, with an even number of electrons, a learned potential proposed more. The lowest form of that sort was taken, which needn't be the lowest in the cell. Where hops were searched, it then settled, step by step, into any lower minimum that it reaches with its charge kept, either over less than 0.2 eV or, if that minimum is no hop away, by a way no higher than its lowest hop. The film wasn't annealed about it. Only the ion Cl⁻ was searched, between the film's atoms or in the place of an O that it pushes out. The first starts lay within about 3.5 Å of the chosen O, and were followed wherever they relaxed to. A hop moves the defect by over 1.5 Å, or changes which anions are bonded to each other. It keeps its charge all the way, and in r²SCAN has a barrier back of at least 0.15 eV. Ways on which the charge leaves for a band weren't aimed at, and don't count. A move of under 2.5 Å counts only if the ion both loses a metal and gains one. Changing places with an O was hardly searched. A hop may only cross the void that it's in, and leaving that can take several times as much, so the lowest doesn't show how mobile it is. A hop's barrier is r²SCAN's highest saddle over the start, with no zero-point energy or correction for images. Where it has several, those within 0.1 eV of that one were tested too, and some lower ones, as where its prefactor is large. Its rate adds the waiting time over any of them that lengthens the wait by a quarter or more in some method. An untested one may still be the slowest. A rate is along that one way, and counts no time in any minimum but the start. A hop's end may fall further. A single hop may be undone, so these aren't the activation energies of diffusion. A hop is a site's lowest of its sort in r²SCAN, even where the defect would sooner ionise. A site has no value where none of that sort was converged, and may have none where its search suggests a lower one, so those that have one needn't be typical. Nor has it one in a method in which the hop is shallow, with a filled level at its start or a counted saddle over the conduction edge or within 0.3 eV of it. Of a site's hops that end with the same sort of bonds among anions, only the lowest counts, and none does where a lower way was left unjoined. At 14 sites of seven such defects in two compositions, r²SCAN's search was repeated with about twice the starts and paths. Two, of F and Cl in an O's place, found lower starts and hadn't ended. Of the others' 14 lowest barriers, eight stayed within 0.05 eV, and six fell, by 3 to 23%, so a lower hop is often missed. Converged again in cells four times as large, in r²SCAN at the lower cutoff, 13 barriers moved by 0.06 eV (root mean square; 4% of their mean), and one of them by about 20%. Another, which moves 26 atoms, didn't converge there. At the same structures, 94 r²SCAN barriers, none of them O₂'s, differed in VASP by 0.05 eV (root mean square; 4% of their mean), and the oxide ion's by 9%. Against the RPA at the same structures, 131 barriers of F, Cl, N₂ and the oxide ion differed by 8% in r²SCAN, 4% in HSE06, 5% in DD-PBE0 and 14% in HISS (root mean squares, over their mean of 1.3 eV). These defects' prefactors weren't tested, and nor was the harmonic approximation. We know of no measured barrier or rate that is surely this defect's, so these values are unchecked."], "members": [{"member": "cell 1, site 134", "note": "Its own metals are In3.", "r²SCAN": 1.44, "HSE06": 1.39, "DD-PBE0": 1.39, "HISS": 1.37, "HSE06, relaxed": 1.39}, {"member": "cell 2, site 108", "note": "Its own metals are In3Ga.", "r²SCAN": 1.47, "HSE06": 1.59, "DD-PBE0": 1.62, "HISS": 1.82, "HSE06, relaxed": 1.6}, {"member": "cell 3, site 73", "note": "Its own metals are In3Zn.", "r²SCAN": 0.7, "HSE06": 0.74, "DD-PBE0": 0.75, "HISS": 0.81, "HSE06, relaxed": 0.76}, {"member": "cell 4, site 126", "note": "Its own metals are In. It starts from a lower form than the first search's, into which it settled.", "r²SCAN": 2.03, "HSE06": 1.99, "DD-PBE0": 1.98, "HISS": 1.98, "HSE06, relaxed": 2.0}, {"member": "cell 5, site 118", "note": "Its own metals are In2Ga. Its defect led to a lower form of the cell.", "r²SCAN": 2.39, "HSE06": 2.31, "DD-PBE0": 2.3, "HISS": 2.24, "HSE06, relaxed": 2.32}, {"member": "cell 6, site 84", "note": "Its own metals are In4.", "r²SCAN": 1.42, "HSE06": 1.47, "DD-PBE0": 1.49, "HISS": 1.59, "HSE06, relaxed": 1.45}, {"member": "cell 7, site 144", "note": "Its own metals are InZn.", "r²SCAN": 0.91, "HSE06": 0.92, "DD-PBE0": 0.92, "HISS": 0.95, "HSE06, relaxed": 0.93}, {"member": "cell 8, site 84", "note": "Its own metals are In2Ga.", "r²SCAN": 0.77, "HSE06": 0.84, "DD-PBE0": 0.88, "HISS": 1.05, "HSE06, relaxed": 0.84}], "agreement": {"margin": 0.05, "all methods": {"on_each_member's_sign": {"agree": 8, "disagree": 0}, "on_each_pair's_order": {"agree": 24, "disagree": 1, "too_close_to_tell": 3}}, "HSE06 against r²SCAN": {"on_each_member's_sign": {"agree": 8, "disagree": 0}, "on_each_pair's_order": {"agree": 25, "disagree": 0, "too_close_to_tell": 3}, "mean_difference": 0.015, "mean_absolute_difference_as_percent_of_the_mean_size": 4.1, "mean_absolute_difference_in_changes_between_members_as_percent_of_their_mean_size": 11.6}, "DD-PBE0 against r²SCAN": {"on_each_member's_sign": {"agree": 8, "disagree": 0}, "on_each_pair's_order": {"agree": 24, "disagree": 0, "too_close_to_tell": 4}, "mean_difference": 0.025, "mean_absolute_difference_as_percent_of_the_mean_size": 5.2, "mean_absolute_difference_in_changes_between_members_as_percent_of_their_mean_size": 14.5}, "HISS against r²SCAN": {"on_each_member's_sign": {"agree": 8, "disagree": 0}, "on_each_pair's_order": {"agree": 24, "disagree": 1, "too_close_to_tell": 3}, "mean_difference": 0.085, "mean_absolute_difference_as_percent_of_the_mean_size": 11.0, "mean_absolute_difference_in_changes_between_members_as_percent_of_their_mean_size": 30.2}, "HSE06, relaxed against r²SCAN": {"on_each_member's_sign": {"agree": 8, "disagree": 0}, "on_each_pair's_order": {"agree": 25, "disagree": 0, "too_close_to_tell": 3}, "mean_difference": 0.02, "mean_absolute_difference_as_percent_of_the_mean_size": 4.1, "mean_absolute_difference_in_changes_between_members_as_percent_of_their_mean_size": 11.5}}}]}